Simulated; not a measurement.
{"material": "amorphous SiO₂/largely crystalline HfO₂ with an oxide layer of 75% Ca and 25% La", "family": "dipole layers between amorphous silica and largely crystalline hafnia", "design": {"dopant": "La", "codopant": "Ca", "share": 75}, "added_cations_1e14_per_cm2": {"Ca": 5.44, "La": 1.81}, "method": "Learned potentials made this structure. NEP89 quenched the two films, and PET-MAD relaxed them, and then, with every mass set to 25 u, melted the middle of the stack at 5000 K, held it at 3200 K for 4.5 ps, cooled it to 1400 K in 9 ps and then to 100 K, and relaxed it. r²SCAN at 500 eV (PAW, Γ point, dipole correction) then relaxed it for up to 12 steps, towards 0.12 eV/Å. Atoms tagged 0 stayed where the potentials put them, and those tagged 2 moved as one body. The undoped stacks' and crystalline oxides' values were calculated beforehand in the DFT code, with the same PAW files. A threshold shift is the vacuum step of a blank, which is the same stack with a layer of HfO₂, less this stack's.", "check_against_measurements": "This method missed its check: for six elements, differences between mean shifts were 0.32 V off, where 0.25 was allowed and predicting no change gives 0.44. That supports a large change's direction, and not its size. The other quantities are unchecked. No measured shift was compared for Ca.", "limits": "There is no silicon channel, gate metal or fixed charge, and the layer was put at the interface by hand. The potentials have no explicit long-range electrostatics. PET-MAD's energies favour large dipoles more than r²SCAN's do, so it probably exaggerates differences between layers. The slab's free faces can set its gap. The melt's height is fixed by an assumed volume for each oxide, which the added thickness mostly repeats.", "note": "This is one small glass. Its step scatters from glass to glass by 0.6 to 1.2 V, depending on the layer, so only the mean of many is a prediction. A state's shares are as the DFT code divides it among the atoms, and another division would give other shares.", "zero_of_the_shifts": "The blank only adds HfO₂ to HfO₂, which should shift nothing, yet its vacuum step lies 0.26 ± 0.05 V from that of the stack with no layer, for an unknown cause. So the zero of these shifts is unsure by about that much, and those from the blank were mostly more negative than the measured ones.", "threshold_shift_of_all_cells_V": {"mean": -0.811, "standard_error": 0.077, "cells": 128, "mean_from_the_stack_with_no_layer": -0.547}, "r2SCAN": {"vacuum_step_hafnia_less_silica_eV": 0.263, "slab_gap_eV": 2.827, "highest_filled_state_shares": {"O": 0.95, "Si": 0.0, "Hf": 0.05, "Ca": 0.0, "La": 0.0}, "lowest_empty_state_shares": {"O": 0.56, "Si": 0.4, "Hf": 0.01, "Ca": 0.02, "La": 0.01}, "threshold_shift_V": -1.602, "largest_force_left_eV_per_angstrom": 0.114, "dopants": {"Ca": {"effective_coordination_number": 5.15, "oxygen_bond_angstrom": 2.341, "share_of_its_oxygens_on_Si": 0.41, "share_of_its_oxygens_on_Hf": 0.7}, "La": {"effective_coordination_number": 5.69, "oxygen_bond_angstrom": 2.432, "share_of_its_oxygens_on_Si": 0.83, "share_of_its_oxygens_on_Hf": 0.42}}, "Si_O_Si_bridges": 41, "oxygens_on_one_Si": 13, "O_O_bonds": 0}, "structure_from_the_learned_potentials": {"cell_angstrom": [10.5, 10.5, 29.0], "elements": "O Si O O O O Si O O O Si O O O Si O O Si O Si O Si O O O Si O Si Si O Si Si O O O O Si O O O O O Si O O O O O Si Si Si Si O O O O O O O O Si O O Si Si Si O O Si O Si O Hf O O O Hf Hf Hf O O O Hf Hf O O O Hf Hf O O Hf O O O O Hf O O Hf Hf Hf O O O O O O Hf O Hf O O O O O Hf O Hf Hf O Hf O Hf O O O O O O Hf O Hf O O O O O Hf Hf O O O O O O O Ca La Ca O O Ca Ca La Ca O O O Ca O", "tags": "10101111011001011011101010001011110111000010000100101010010000010110110022222221112212211212111112211222112221112121212121212121221122121211121111111111111111111", "positions_angstrom": [[6.773, 10.053, 10.738], [9.276, 6.598, 8.855], [1.304, 10.078, 10.22], [2.996, 5.014, 5.138], [7.436, 2.082, 11.186], [7.634, 7.899, 12.16], [9.524, 4.29, 12.601], [9.364, 5.972, 12.703], [1.563, 6.036, 6.869], [8.636, 6.328, 10.297], [0.047, 9.853, 11.202], [9.256, 2.443, 7.423], [2.486, 1.594, 8.863], [9.711, 3.83, 11.057], [8.118, 1.306, 7.312], [10.086, 8.279, 11.339], [3.832, 3.684, 11.392], [5.619, 5.34, 8.409], [3.429, 0.958, 11.195], [2.711, 0.327, 9.843], [8.301, 3.472, 13.27], [3.418, 9.474, 7.392], [2.702, 2.245, 13.347], [8.483, 7.932, 8.337], [9.456, 0.987, 18.075], [4.455, 5.193, 5.841], [5.246, 6.572, 5.479], [1.819, 4.564, 6.206], [8.848, 0.574, 16.563], [4.248, 5.209, 7.499], [1.434, 9.099, 13.836], [0.718, 3.895, 10.343], [3.061, 5.977, 14.898], [1.428, 2.594, 11.051], [0.328, 7.123, 8.802], [4.416, 6.121, 12.474], [6.556, 9.031, 11.921], [1.37, 5.24, 10.903], [0.644, 3.569, 8.71], [4.739, 2.2, 7.555], [10.146, 8.079, 6.428], [4.772, 8.794, 6.816], [8.985, 7.133, 11.632], [6.522, 4.073, 7.89], [7.016, 1.912, 6.278], [3.622, 9.763, 8.995], [6.17, 6.789, 7.937], [5.392, 9.032, 12.929], [5.922, 2.996, 6.799], [5.887, 7.631, 6.564], [7.76, 0.837, 10.264], [8.675, 8.676, 6.911], [0.607, 10.17, 12.729], [8.685, 10.321, 6.96], [9.266, 0.237, 10.646], [0.257, 4.085, 6.103], [2.465, 3.141, 6.727], [6.261, 4.269, 12.092], [2.119, 8.528, 7.245], [7.323, 1.287, 8.726], [10.026, 3.853, 7.556], [3.101, 0.407, 6.659], [5.366, 3.873, 5.539], [4.906, 4.914, 11.504], [0.922, 7.451, 7.308], [6.94, 2.867, 12.542], [6.105, 1.891, 13.431], [9.201, 5.213, 7.956], [2.866, 2.445, 11.772], [5.284, 5.395, 9.983], [3.167, 1.871, 7.407], [7.318, 8.254, 6.074], [9.708, 2.409, 22.332], [8.354, 9.413, 23.793], [3.103, 5.909, 23.802], [8.353, 5.908, 23.794], [9.721, 5.908, 22.325], [7.052, 4.156, 23.432], [9.721, 9.41, 22.324], [9.433, 9.459, 20.243], [7.061, 5.942, 19.374], [0.01, 5.838, 16.509], [1.806, 7.658, 23.432], [7.058, 7.659, 23.424], [9.504, 5.901, 20.173], [8.295, 0.673, 21.842], [5.904, 2.411, 23.86], [0.679, 2.516, 18.543], [0.269, 5.928, 18.466], [3.045, 4.151, 21.851], [4.827, 0.312, 17.996], [1.799, 0.661, 23.44], [1.266, 0.916, 19.6], [9.628, 7.659, 18.272], [0.885, 2.666, 16.477], [7.076, 9.444, 19.33], [6.051, 5.902, 17.441], [0.651, 2.409, 23.862], [5.574, 4.156, 22.048], [4.462, 7.207, 14.341], [3.494, 4.048, 19.534], [4.469, 5.909, 22.33], [0.325, 4.156, 22.049], [5.913, 5.914, 23.852], [2.548, 9.764, 18.095], [1.555, 4.373, 19.139], [3.057, 7.661, 21.848], [5.573, 0.663, 22.048], [4.457, 2.41, 22.339], [9.672, 4.031, 18.294], [8.224, 7.67, 19.654], [7.238, 4.272, 17.354], [5.914, 9.408, 23.854], [0.389, 7.946, 14.189], [5.584, 7.661, 22.036], [7.278, 0.205, 16.804], [7.052, 0.662, 23.431], [7.086, 2.328, 19.339], [4.468, 9.411, 22.332], [3.245, 0.706, 19.584], [3.095, 2.412, 23.82], [3.472, 7.673, 19.612], [8.296, 4.15, 21.843], [8.118, 4.102, 19.537], [0.662, 5.912, 23.856], [9.531, 2.404, 20.231], [3.102, 9.412, 23.804], [4.33, 2.372, 20.251], [0.325, 0.663, 22.049], [3.044, 0.673, 21.853], [6.083, 9.194, 17.579], [4.154, 5.879, 20.214], [1.8, 4.156, 23.438], [8.345, 2.411, 23.811], [4.122, 9.451, 20.268], [0.336, 7.66, 22.039], [4.486, 4.515, 17.804], [8.308, 7.661, 21.838], [8.264, 0.744, 19.781], [3.423, 10.443, 16.471], [1.711, 7.263, 18.921], [0.661, 9.406, 23.855], [7.292, 7.621, 17.205], [2.748, 8.34, 13.268], [4.64, 9.069, 15.687], [8.929, 1.824, 15.552], [4.056, 1.68, 15.769], [0.42, 9.492, 18.532], [1.638, 6.08, 13.104], [9.37, 7.702, 15.968], [2.812, 2.385, 18.262], [4.844, 7.596, 18.146], [5.876, 2.265, 17.326], [4.4, 0.641, 13.66], [0.518, 1.683, 14.429], [9.205, 4.032, 16.099], [1.98, 10.213, 14.916], [0.243, 4.03, 13.628], [9.833, 9.886, 16.13], [2.99, 3.689, 16.178], [5.759, 6.273, 15.451]]}, "structure_after_r2SCAN": {"cell_angstrom": [10.5, 10.5, 29.0], "elements": "O Si O O O O Si O O O Si O O O Si O O Si O Si O Si O O O Si O Si Si O Si Si O O O O Si O O O O O Si O O O O O Si Si Si Si O O O O O O O O Si O O Si Si Si O O Si O Si O Hf O O O Hf Hf Hf O O O Hf Hf O O O Hf Hf O O Hf O O O O Hf O O Hf Hf Hf O O O O O O Hf O Hf O O O O O Hf O Hf Hf O Hf O Hf O O O O O O Hf O Hf O O O O O Hf Hf O O O O O O O Ca La Ca O O Ca Ca La Ca O O O Ca O", "tags": "10101111011001011011101010001011110111000010000100101010010000010110110022222221112212211212111112211222112221112121212121212121221122121211121111111111111111111", "positions_angstrom": [[6.757, 10.066, 10.712], [9.276, 6.598, 8.855], [1.255, 10.028, 10.044], [2.996, 5.014, 5.138], [7.509, 2.081, 11.147], [7.681, 7.969, 12.163], [9.414, 4.285, 12.498], [9.288, 5.954, 12.656], [1.563, 6.036, 6.869], [8.57, 6.325, 10.264], [0.024, 9.784, 11.048], [9.256, 2.443, 7.423], [2.486, 1.594, 8.863], [9.596, 3.827, 10.954], [8.118, 1.306, 7.312], [10.072, 8.224, 11.185], [3.709, 3.637, 11.162], [5.619, 5.34, 8.409], [3.309, 0.92, 11.199], [2.668, 0.303, 9.814], [8.17, 3.534, 13.205], [3.418, 9.474, 7.392], [2.665, 2.353, 13.296], [8.483, 7.932, 8.337], [9.38, 0.786, 17.665], [4.455, 5.193, 5.841], [5.246, 6.572, 5.479], [1.819, 4.564, 6.206], [8.7, 0.432, 16.177], [4.248, 5.209, 7.499], [1.38, 9.032, 13.669], [0.64, 3.874, 10.34], [3.076, 5.908, 14.851], [1.295, 2.535, 11.038], [0.328, 7.123, 8.802], [4.286, 6.029, 12.389], [6.536, 9.015, 11.864], [1.277, 5.206, 10.914], [0.644, 3.569, 8.71], [4.739, 2.2, 7.555], [10.146, 8.079, 6.428], [4.772, 8.794, 6.816], [8.963, 7.129, 11.595], [6.522, 4.073, 7.89], [7.016, 1.912, 6.278], [3.622, 9.763, 8.995], [6.17, 6.789, 7.937], [5.309, 8.939, 12.776], [5.922, 2.996, 6.799], [5.887, 7.631, 6.564], [7.76, 0.819, 10.24], [8.675, 8.676, 6.911], [0.607, 10.1, 12.544], [8.685, 10.321, 6.96], [9.258, 0.193, 10.538], [0.257, 4.085, 6.103], [2.465, 3.141, 6.727], [6.082, 4.126, 12.043], [2.119, 8.528, 7.245], [7.323, 1.287, 8.726], [10.026, 3.853, 7.556], [3.101, 0.407, 6.659], [5.366, 3.873, 5.539], [4.786, 4.845, 11.429], [0.922, 7.451, 7.308], [6.877, 2.796, 12.48], [6.116, 1.704, 13.292], [9.201, 5.213, 7.956], [2.766, 2.449, 11.714], [5.267, 5.395, 9.962], [3.167, 1.871, 7.407], [7.318, 8.254, 6.074], [9.66, 2.264, 21.92], [8.305, 9.268, 23.381], [3.054, 5.764, 23.391], [8.304, 5.764, 23.382], [9.672, 5.763, 21.914], [7.003, 4.012, 23.02], [9.672, 9.266, 21.912], [9.392, 9.3, 19.818], [6.977, 5.767, 19.072], [-0.111, 5.713, 16.057], [1.758, 7.514, 23.02], [7.009, 7.515, 23.012], [9.454, 5.761, 19.734], [8.246, 0.528, 21.43], [5.855, 2.266, 23.448], [0.592, 2.355, 18.176], [0.198, 5.77, 18.025], [2.996, 4.007, 21.439], [4.764, 0.234, 17.731], [1.75, 0.516, 23.028], [1.186, 0.735, 19.204], [9.61, 7.525, 17.848], [0.815, 2.481, 16.123], [6.987, 9.346, 19.065], [5.969, 5.763, 17.198], [0.602, 2.264, 23.45], [5.525, 4.012, 21.636], [4.426, 7.167, 14.226], [3.408, 3.914, 19.157], [4.42, 5.765, 21.918], [0.276, 4.012, 21.637], [5.864, 5.77, 23.44], [2.538, 9.525, 17.82], [1.489, 4.21, 18.693], [3.008, 7.517, 21.436], [5.524, 0.518, 21.636], [4.408, 2.266, 21.927], [9.604, 3.878, 17.879], [8.177, 7.53, 19.219], [7.165, 4.15, 17.026], [5.865, 9.263, 23.442], [0.306, 7.893, 13.981], [5.535, 7.516, 21.624], [7.159, 0.007, 16.459], [7.003, 0.517, 23.019], [7.054, 2.18, 18.974], [4.419, 9.266, 21.92], [3.173, 0.562, 19.27], [3.046, 2.267, 23.408], [3.355, 7.547, 19.231], [8.247, 4.005, 21.432], [8.073, 3.952, 19.168], [0.613, 5.768, 23.444], [9.505, 2.262, 19.814], [3.054, 9.268, 23.392], [4.269, 2.245, 19.848], [0.276, 0.519, 21.637], [2.995, 0.528, 21.441], [5.955, 9.083, 17.37], [4.071, 5.738, 19.794], [1.751, 4.012, 23.027], [8.296, 2.266, 23.399], [4.107, 9.302, 19.872], [0.287, 7.515, 21.627], [4.443, 4.328, 17.438], [8.26, 7.517, 21.426], [8.203, 0.579, 19.396], [3.35, 10.399, 16.248], [1.627, 7.066, 18.524], [0.612, 9.262, 23.443], [7.241, 7.52, 17.125], [2.688, 8.25, 13.146], [4.54, 9.012, 15.451], [8.744, 1.733, 15.231], [4.09, 1.57, 15.49], [0.379, 9.331, 18.134], [1.551, 5.981, 13.175], [9.174, 7.581, 15.628], [2.73, 2.179, 17.875], [4.736, 7.439, 17.78], [5.814, 2.174, 17.014], [4.33, 0.55, 13.477], [0.35, 1.569, 14.162], [9.038, 3.931, 15.721], [1.895, 10.171, 14.725], [0.134, 3.946, 13.482], [9.665, 9.797, 15.587], [2.941, 3.5, 15.815], [5.856, 6.298, 15.198]]}, "run_times": ["melt and quench of 2 cells with the learned potential PET-MAD, 64 runs (161 atoms): 1,942 to 5,912 s each on 4 vCPUs (AMD EPYC, Intel Xeon).", "r²SCAN relaxation, 128 runs (161 atoms): 113 to 760 s each on 16 vCPUs (AMD EPYC, Intel Xeon).", "HSE06 single point, 4 runs (161 atoms): 579 to 783 s each on 16 vCPUs (AMD EPYC, Intel Xeon)."]}